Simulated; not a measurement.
{"formula": "Tl2CrO4", "space_group": "C2/m", "property": "orbital make-up of the electronic states", "method": {"name": "r²SCAN, with Löwdin's projections of the states", "program": "our DFT code", "known_error": "In our tests on 61 crystals, our DFT code and VASP agreed within 0.05 eV on a centre and 1 point on a share nine times in ten, but another choice of orbitals often changes a share by 10 to 60% of itself, and typically moves a centre by 0.1 eV, or by 0.3 for an early metal's d and 0.7 for a metal's p."}, "notes": ["Our DFT code projects the states on free atoms' orbitals, made orthogonal by Löwdin's method, and our own script averages over energy, so counts and shares are approximate.", "A shell's centre is the mean energy of the middle 80% of its filled states, over all its element's atoms, and its marks are the means around their 10% and 90% points. Its count includes its share of the bonds, so a formally empty shell has one too.", "What a shell has below the lowest energy that is counted, as in the 2s bands of N, O and F, is left out, so its count can be short.", "Energies are from the valence-band top, and states are counted down to −12 eV, or −17 for Tl 6s. A shell may have gaps between its marks, so its centre is a mean and needn't be a level. Weight in a distant band can pull a mark far out, and the centre too.", "The shares of the highest filled and the lowest empty state are means over any states that are degenerate with them. Those within 0.3 eV can differ, since a flatter band nearby can outweigh that state.", "The rest of the states lies in shells that aren't named, such as most elements' outer s, or in no orbital, as between the atoms. Most metals' empty p shells aren't projected on, so their neighbours' counts and shares take in part of that weight.", "These states are calculated without spin–orbit coupling, which would split Tl 6p.", "The remaining notes are on the crystal's structure and ground state.", "The gap in r²SCAN is typically 20 to 30% too narrow, by our tests."], "structure": {"cell": {"a": 12.757, "b": 5.795, "c": 14.706, "beta": 113.42}, "sites": [["Tl", "4i", 0.0058, 0, 0.1331], ["Tl", "4i", 0.1225, 0, 0.6323], ["Tl", "4i", 0.3174, 0, 0.8875], ["Tl", "4i", 0.4228, 0, 0.6133], ["Cr", "4i", 0.2235, 0, 0.3615], ["Cr", "4i", 0.3604, 0, 0.1419], ["O", "4i", 0.1723, 0, 0.4475], ["O", "4i", 0.2264, 0, 0.0641], ["O", "4i", 0.3637, 0, 0.4136], ["O", "4i", 0.4432, 0, 0.0796], ["O", "8j", 0.1106, 0.2647, 0.7889], ["O", "8j", 0.1782, 0.2328, 0.2915]], "relaxed_in": "r²SCAN", "starting_structure": "a measured one from the Crystallography Open Database"}, "values": {"filled_shells": {"Tl 6s": {"electrons_per_atom": 1.8, "centre_eV": -2.66, "lower_mark_eV": -5.3, "upper_mark_eV": -0.5}, "Tl 6p": {"electrons_per_atom": 0.5, "centre_eV": -3.23, "lower_mark_eV": -5.1, "upper_mark_eV": -1.1}, "Cr 3d": {"electrons_per_atom": 3.9, "centre_eV": -3.97, "lower_mark_eV": -5.0, "upper_mark_eV": -2.2}, "O 2p": {"electrons_per_atom": 4.7, "centre_eV": -2.46, "lower_mark_eV": -4.5, "upper_mark_eV": -0.9}}, "shares_within_0.3_eV_of_the_valence_band_top_percent": {"O 2p": 56, "Tl 6s": 36, "Cr 3d": 3, "Tl 6p": 2, "the rest": 2}, "shares_within_0.3_eV_of_the_conduction_band_bottom_percent": {"Cr 3d": 54, "O 2p": 30, "Tl 6p": 13, "the rest": 3}, "shares_of_the_highest_filled_state_percent": {"O 2p": 55, "Tl 6s": 40, "Cr 3d": 3, "Tl 6p": 1, "the rest": 1}, "shares_of_the_lowest_empty_state_percent": {"Cr 3d": 53, "O 2p": 24, "Tl 6p": 21, "the rest": 2}}, "ground_state": {"method": "r²SCAN", "program": "our DFT code", "energy_above_hull_meV_per_atom": 0, "magnetic_order": "none"}, "run_times": {"this_property": ["Our DFT code, r²SCAN single point with density of states (28 atoms, 5×5×5 k-mesh, 11×11×11 k-mesh for the density of states): 3.5 min on 16 vCPUs (AMD EPYC)."]}}